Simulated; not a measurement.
{"formula": "Zn4MnTe5", "space_group": "Cm", "property": "orbital make-up of the electronic states", "method": {"name": "r²SCAN+rVV10, with Löwdin's projections of the states", "program": "our DFT code", "known_error": "In our tests on 61 crystals, our DFT code and VASP agreed within 0.05 eV on a centre and 1 point on a share nine times in ten, but another choice of orbitals often changes a share by 10 to 60% of itself, and typically moves a centre by 0.1 eV, or by 0.3 for an early metal's d and 0.7 for a metal's p."}, "notes": ["Our DFT code projects the states on free atoms' orbitals, made orthogonal by Löwdin's method, and our own script averages over energy, so counts and shares are approximate.", "A shell's centre is the mean energy of the middle 80% of its filled states, over all its element's atoms, and its marks are the means around their 10% and 90% points. Its count includes its share of the bonds, so a formally empty shell has one too.", "In our tests against measurement (in arXiv:1505.05245 and arXiv:2007.11150), r²SCAN put the d states of Zn and Cd 1.6 to 3.2 eV too high.", "Energies are from the valence-band top, and states are counted down to −12 eV, or −17 for Zn 3d, Te 5s and Te 5p. A shell may have gaps between its marks, so its centre is a mean and needn't be a level. Weight in a distant band can pull a mark far out, and the centre too.", "The shares of the highest filled and the lowest empty state are means over any states that are degenerate with them. Those within 0.3 eV can differ, since a flatter band nearby can outweigh that state.", "The rest of the states lies in shells that aren't named, such as most elements' outer s, or in no orbital, as between the atoms. Most metals' empty p shells aren't projected on, so their neighbours' counts and shares take in part of that weight.", "These states are calculated without spin–orbit coupling, which would split Te 5p.", "The remaining notes are on the crystal's structure and ground state.", "Without a U, the gap in r²SCAN+rVV10 of a compound with moments on an open d shell can be several times too narrow.", "With spin–orbit coupling a gap in r²SCAN+rVV10 is usually too narrow, so it needn't be nearer the real one than the gap without.", "r²SCAN+rVV10 can choose the wrong magnetic order, or give one to a crystal that really has none."], "caution": "The crystal's structure or ground state is in some doubt; see the notes after the results.", "structure": {"cell": {"a": 14.362, "b": 4.313, "c": 10.618, "beta": 119.38}, "sites": [["Zn", "2a", 0, 0, 0], ["Zn", "2a", 0.1998, 0, 0.7959], ["Zn", "2a", 0.403, 0, 0.6063], ["Zn", "2a", 0.6041, 0, 0.4026], ["Mn", "2a", 0.802, 0, 0.2013], ["Te", "2a", 0.0065, 0, 0.2525], ["Te", "2a", 0.1969, 0, 0.0425], ["Te", "2a", 0.4003, 0, 0.8526], ["Te", "2a", 0.6002, 0, 0.6486], ["Te", "2a", 0.8039, 0, 0.458]], "relaxed_in": "r²SCAN+rVV10", "starting_structure": "a guess, made by putting other elements into another crystal's structure, and relaxing or resizing it with learned potentials"}, "values": {"filled_shells": {"Zn 3d": {"electrons_per_atom": 10.0, "centre_eV": -6.88, "lower_mark_eV": -7.0, "upper_mark_eV": -6.7}, "Mn 3d": {"electrons_per_atom": 5.4, "centre_eV": -3.02, "lower_mark_eV": -3.8, "upper_mark_eV": -1.2}, "Te 5s": {"electrons_per_atom": 1.9, "centre_eV": -11.11, "lower_mark_eV": -11.6, "upper_mark_eV": -8.2}, "Te 5p": {"electrons_per_atom": 5.0, "centre_eV": -2.42, "lower_mark_eV": -5.0, "upper_mark_eV": -0.8}}, "shares_within_0.3_eV_of_the_valence_band_top_percent": {"Te 5p": 82, "Mn 3d": 11, "Zn 3d": 3, "the rest": 4}, "shares_within_0.3_eV_of_the_conduction_band_bottom_percent": {"Mn 3d": 66, "Te 5p": 7, "Te 5s": 1, "the rest": 25}, "shares_of_the_highest_filled_state_percent": {"Te 5p": 83, "Mn 3d": 11, "Zn 3d": 3, "the rest": 3}, "shares_of_the_lowest_empty_state_percent": {"Mn 3d": 56, "Te 5p": 11, "Te 5s": 1, "the rest": 32}}, "ground_state": {"method": "r²SCAN+rVV10", "program": "our DFT code", "energy_above_hull_meV_per_atom": 11, "magnetic_order": "antiferromagnetic"}, "notes_on_the_results": {"notes": ["The remaining notes are on the crystal's structure and ground state.", "The ground state's band edges weren't searched for again with spin–orbit coupling, so its gap with that may be too wide."]}, "run_times": {"this_property": ["Our DFT code, r²SCAN+rVV10 single point with density of states (20 atoms, 48 k-points, 336-point k-mesh for the density of states, spin-polarised): 5.9 min on 16 vCPUs (AMD EPYC)."]}}